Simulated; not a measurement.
{"formula": "CdIn2S4", "space_group": "Fd-3m", "property": "relaxed structure and ground state", "method": {"name": "r²SCAN", "program": "dft", "in_general": "The crystal is relaxed with density functional theory in a plane-wave PAW code, using r²SCAN, a meta-GGA functional, with spin. DFT starts from a learned potential's guess (PET-MAD or PET-OMat) where that lies near the starting structure, and from the starting structure too where the guess goes far. A few collinear magnetic orders are tried wherever a moment survives, and the relaxation keeps the starting symmetry unless such an order lowers it. All this is at 0 K, for perfectly ordered crystals, without zero-point energy, spin–orbit coupling, a Hubbard U or long-range dispersion forces.", "caveats": ["It is calculated as a normal spinel, with all the Cd on the tetrahedral sites. Real samples can be partly inverted."]}, "structure": {"origin_choice": 2, "cell": {"a": 10.918}, "sites": [["Cd", "8a", 0.125, 0.125, 0.125], ["In", "16d", 0.5, 0.5, 0.5], ["S", "32e", 0.2595, 0.2595, 0.2595]], "relaxed_in": "r²SCAN", "starting_structure": "a measured one from the Crystallography Open Database", "before_relaxation": {"space_group": "Fd-3m", "origin_choice": 2, "cell": {"a": 10.797}, "sites": [["Cd", "8a", 0.125, 0.125, 0.125], ["In", "16d", 0.5, 0.5, 0.5], ["S", "32e", 0.261, 0.261, 0.261]]}}, "values": {"volume_Å3_per_atom": 23.24, "density_g_per_cm3": 4.8, "formation_energy_eV_per_atom": -0.814, "cohesive_energy_eV_per_atom": 3.34, "band_gap_eV": 1.77, "least_direct_gap_eV": 1.89, "magnetic_order": "none"}, "measured": ["Measured at an unlisted temperature: a = 10.797 Å (Hahn and Klingler, Zeitschrift für anorganische und allgemeine Chemie, 1950; COD 9012323). The relaxed volume is 3.4% larger. In the measured cell, the relaxed fractional coordinates put every atom within 0.03 Å of its measured place."], "notes_on_the_results": {"notes": ["Relaxed CdIn₂S₄: space group Fd-3m, 14 atoms in the primitive cell, 23.24 Å³ per atom, 4.80 g/cm³", "Neighbours: Cd has 4 S at 2.54 Å [CdS₄ tetrahedron]. In has 6 S at 2.63 Å [InS₆ octahedron, angles 85 to 95°]. S has 1 Cd at 2.54 Å and 3 In at 2.63 Å. The shortest In–In distance is 3.86 Å.", "Formation energy: −0.814 eV per atom, from hcp Cd (space group P6_3/mmc), tetragonal In (space group I4/mmm) and orthorhombic S₈ (space group Fddd).", "Magnetism: no moments survive from a start with parallel spins.", "Band gap (r²SCAN): 1.77 eV, indirect, from a point near k = (0.6, 0.6, 0) to Γ. The least direct gap is 1.89 eV, at Γ. Here k is in the reciprocal axes of the conventional cell."]}, "run_times": {"this_calculation": ["r²SCAN single point, 2 runs (14 atoms): 5 s (5×5×5 k-mesh) and 15 s (3×3×3 k-mesh, spin-polarised) on 4 vCPUs.", "r²SCAN relaxation (14 atoms, 3×3×3 k-mesh, 4 steps): 10 s on 4 vCPUs (AMD EPYC).", "r²SCAN single point with band energies, 2 runs (14 atoms, 3×3×3 k-mesh): 4 s (bands at 9 k-points) and 6 s (bands at 21 k-points) on 4 vCPUs (AMD EPYC).", "Together these used 2.7 vCPU-minutes."]}}